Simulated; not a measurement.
{"formula": "Sr3Pd3Cu2", "space_group": "Cmcm", "property": "Bader charges", "method": {"name": "r²SCAN, with Bader's analysis of the density", "program": "our DFT code", "known_error": "In our tests on over 100 crystals, our DFT code's and VASP's mean charges of an element differed by 0.01 e in the median, and by about 0.3 e at most, in perchlorates, where our DFT code's match a calculation with all the electrons."}, "notes": ["Sites are numbered by element in the order of the structure's list, and are given only where an element's atoms differ by 0.05 e or more.", "A Bader charge is not an oxidation state: in a salt it's usually smaller, and in an alloy it also counts how the atoms share the space.", "Our own script averages the atoms' charges, and gives any maximum of the density on a bond between two like atoms of a non-metal or metalloid to those atoms.", "Electrons between the atoms, as in an electride, count as an atom's unless the density has a maximum there."], "structure": {"cell": {"a": 4.445, "b": 10.929, "c": 15.022}, "sites": [["Sr", "4c", 0, 0.1237, 0.25], ["Sr", "8f", 0, 0.4079, 0.1035], ["Pd", "4c", 0, 0.8197, 0.25], ["Pd", "8f", 0, 0.1201, 0.0394], ["Cu", "8f", 0, 0.2921, 0.5958]], "relaxed_in": "r²SCAN", "starting_structure": "a calculated one from the Alexandria database"}, "values": {"mean_charges_e": {"Sr": 1.32, "Pd": -1.08, "Cu": -0.36}, "charges_of_unlike_sites_e": {"Pd1": -1.38, "Pd2": -0.93}, "mean_basin_volumes_Å3": {"Sr": 19.7, "Pd": 28.3, "Cu": 19.1}}, "ground_state": {"method": "r²SCAN", "program": "our DFT code", "energy_above_hull_meV_per_atom": 64, "magnetic_order": "none"}, "run_times": {"this_property": ["Our DFT code, r²SCAN single point with Bader charges (16 atoms, 288 k-points): 28 s on 16 vCPUs (Intel Xeon)."]}}